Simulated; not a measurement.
{"formula": "Bi2(SeO3)2(SeO4)", "space_group": "C2/c", "property": "refractive index and optical absorption", "method": {"name": "r²SCAN by independent particles, moved to HSE06's gap, without excitons, local fields, phonons or spin–orbit coupling", "program": "dft", "known_error": "In our tests on 54 crystals with direct gaps over 1.2 eV, it missed the refractive index measured below the gap by 3% on average, while Abbe numbers were about a quarter too high, and absorption near the edge was often only half the measured."}, "notes": ["Local fields, which are strong in a molecule or a molecular ion, would lower the index most along its bonds, and can halve the birefringence. If p, d or f levels of Bi form a band edge, spin–orbit coupling mixes them, which can brighten a weak or forbidden transition, though not one that parity forbids.", "The onsets share the error of HSE06's gap. In our tests on 56 compounds of Tl, Pb or Bi, HSE06 without spin–orbit coupling missed the measured gap by 0.5 eV on average, and was usually too wide.", "Coordinates of k are in the reciprocal axes of the conventional cell.", "The remaining notes are on the crystal's structure and ground state.", "With spin–orbit coupling a gap in r²SCAN is usually too narrow, so it needn't be nearer the real one than the gap without."], "caution": "Some of these results are doubtful; see the notes after them.", "values": {"refractive_index_at_long_wavelengths": 2.0, "electronic_permittivity": 3.99, "refractive_index_at_589_nm": 2.04, "refractive_index_at_589_nm_by_polarisation": {"along a": 1.98, "along b": 2.04, "perpendicular to the ab plane": 2.11}, "birefringence_at_long_wavelengths": 0.123, "birefringence_at_589_nm": 0.132, "abbe_number": 30, "onset_of_direct_absorption_at_1_per_μm_eV": 5.12, "onset_above_band_gap_eV": 0.13, "onset_of_direct_absorption_at_10_per_μm_eV": 5.48, "direct_absorption_at_589_nm_per_μm": 0, "efficiency_of_an_ideal_solar_cell_0.5_μm_thick_by_direct_absorption_percent": 0.0}, "structure": {"cell": {"a": 15.994, "b": 7.568, "c": 8.089, "beta": 112.99}, "sites": [["Bi", "8f", 0.18, 0.1536, 0.1505], ["Se", "4e", 0, 0.8911, 0.25], ["Se", "8f", 0.1261, 0.4271, 0.4675], ["O", "8f", 0.0196, 0.2282, 0.9318], ["O", "8f", 0.0927, 0.0121, 0.305], ["O", "8f", 0.1294, 0.3747, 0.2654], ["O", "8f", 0.1914, 0.2711, 0.6112], ["O", "8f", 0.2053, 0.3995, 0.0185]], "relaxed_in": "r²SCAN", "starting_structure": "a measured one from the Crystallography Open Database"}, "ground_state": {"method": "r²SCAN", "program": "dft", "energy_above_hull_meV_per_atom": 0, "magnetic_order": "none"}, "notes_on_the_results": {"notes": ["Every transition is moved up by 0.97 eV, which makes the least direct gap 5.11 eV, as in HSE06. The band gap in HSE06 is 4.99 eV, and without phonons nothing is absorbed between the two.", "The transition across r²SCAN's least direct gap, at the zone-boundary point k = (1, 0, 0), is weak: its Kane energy 2|p|²/m is 0.28 eV, as a mean over polarisations. The first transition at that point whose mean Kane energy is 1 eV or more lies 0.39 eV higher.", "The polarisations' onsets lie close together: their spread, from where one reaches 1 per μm to where all do, is 0.07 eV.", "Up to 12 eV, the mean ε₂, smoothed, has peaks of 6.1 at 6.7 eV and 3.5 at 10.7 eV.", "Spin–orbit coupling, which is left out, narrows the least direct gap by 0.53 eV, and may move the onsets by as much.", "The remaining notes are on the crystal's structure and ground state.", "The ground state's band edges weren't searched for again with spin–orbit coupling, so its gap with that may be too wide.", "Without spin–orbit coupling, a wide gap in r²SCAN of an oxide of Bi is typically within about 10% of the measured edge of absorption."]}, "run_times": {"this_property": ["HSE06 single point with band energies (30 atoms, 16 k-points, bands at 3 k-points): 30 s on 16 vCPUs (AMD EPYC).", "r²SCAN single point with independent-particle optics, 2 runs (30 atoms, 48 k-points): 21 s (1 k-point for the optics, 54 empty bands) and 4.2 min (94 empty bands) on 16 vCPUs (AMD EPYC).", "Together these used 81 vCPU-minutes."]}}